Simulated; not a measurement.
{"formula": "Hf3TiN", "space_group": "C2/m", "property": "Bader charges", "method": {"name": "r²SCAN, with Bader's analysis of the density", "program": "our DFT code", "known_error": "In our tests on over 100 crystals, our DFT code's and VASP's mean charges of an element differed by 0.01 e in the median, and by about 0.3 e at most, in perchlorates, where our DFT code's match a calculation with all the electrons."}, "notes": ["Sites are numbered by element in the order of the structure's list, and are given only where an element's atoms differ by 0.05 e or more.", "A Bader charge is not an oxidation state: in a salt it's usually smaller, and in an alloy it also counts how the atoms share the space.", "Our own script averages the atoms' charges, and gives any maximum of the density on a bond between two like atoms of a non-metal or metalloid to those atoms.", "Electrons between the atoms, as in an electride, count as an atom's unless the density has a maximum there.", "The values leave out spin–orbit coupling."], "structure": {"cell": {"a": 7.312, "b": 9.829, "c": 5.978, "beta": 124.88}, "sites": [["Hf", "4i", 0.0684, 0, 0.3041], ["Hf", "8j", 0.2487, 0.2266, 0.7511], ["Ti", "4i", 0.4387, 0, 0.1839], ["N", "4i", 0.2558, 0, 0.7565]], "relaxed_in": "r²SCAN", "starting_structure": "a calculated one from the Alexandria database"}, "values": {"mean_charges_e": {"Hf": 0.39, "Ti": 0.83, "N": -1.98}, "charges_of_unlike_sites_e": {"Hf1": 0.43, "Hf2": 0.36}, "mean_basin_volumes_Å3": {"Hf": 20.8, "Ti": 14.4, "N": 11.4}}, "ground_state": {"method": "r²SCAN", "program": "our DFT code", "energy_above_hull_meV_per_atom": 90, "magnetic_order": "none"}, "run_times": {"this_property": ["Our DFT code, r²SCAN single point with Bader charges (10 atoms, 500 k-points): 32 s on 16 vCPUs (AMD EPYC)."]}}